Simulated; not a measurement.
{"material": "amorphous Hf₀.₆B₀.₄O₁.₈ on InGaAs₂", "family": "amorphous insulators on silicon, germanium and other cubic channels", "design": {"channel": "InGaAs2", "host": "Hf", "guest": "B", "share": 0.4, "nitrogen": 0}, "what": "band alignment of amorphous Hf₀.₆B₀.₄O₁.₈ and InGaAs₂(001), as the mean of 10 stacks", "method": "A stack is periodic, with two abrupt interfaces on InGaAs₂(001), and has no native oxide, interlayer, hydrogen or fixed charge. Both of the channel's faces end in Ga and In. The insulator has just enough extra anions to take the electrons of the faces' cut bonds. The channel is an unstrained, ordered cell of eight atoms, and not a random alloy. The insulator was melted and quenched between the faces by the learned potential PET-MAD, with every mass set to 25 u, under restraints that keep the channel whole, its back bonds free of anions, the anions apart and the film unpolarised. Then r²SCAN relaxed it for up to about eight steps at one k-point, with the channel's inner planes held, and lined up the two sides by the potentials at their atoms. The insulator's edges are medians over 6 cells of the glass alone, which PET-MAD quenched and r²SCAN relaxed. They are from PBE0 with 1/ε∞ of exact exchange, in one snapshot of PET-MAD's zero-point and 300 K vibrations. The channel's edges are HSE06's at r²SCAN's lattice, with the valence edge raised as spin–orbit coupling raises r²SCAN's. The code is our DFT code, but for the channel's lattice and spin–orbit shift and the glass's ε∞, which are VASP's. The optical permittivity is from r²SCAN in VASP.", "check_against_measurements": {"summary": "This method failed its check, against internal photoemission from one group on 12 channels and photoemission from seven groups on silicon. Between channels, a change in the insulator's conduction edge over the channel's valence edge was 0.68 eV off (root mean square), where 0.5 was allowed and predicting no change gives 0.70. A change of insulator was 0.69 eV off for electrons, against 0.64, and 0.87 for holes, against 0.92. Without silica, both were about twice as far off as predicting no change. Against internal photoemission, the conduction edges of insulators other than silica lay 0.5 eV too low on silicon, on average, and 0.5 eV too high on germanium. Barriers for holes were 0.7 eV too high on average, and Al₂O₃'s and HfO₂'s on silicon 0.9 to 2.3 eV too high. Nine of the alloy channels weren't compared, SiGe among them. The channel's gap, which the barrier for electrons subtracts, is unchecked, as are the density, the permittivity and the bonds.", "properties": {}}, "caveats": ["The potential feels no long-range field, and it sets where the ions near the interface end up, and so the interface's dipole. Melting eight pairs again in r²SCAN moved their mean barriers by up to 0.7 eV, and the standard errors leave that out.", "A stack has a gap if r²SCAN gives it over 0.3 eV at its one k-point. The others are averaged in, and the mean is unsound if they are the majority.", "By our own rule, a cell is partly crystallised if its cations' strongest Bragg peak is over half a perfect crystal's. Glassy ones have 0.15 to 0.4 of it, and some lie between.", "The hybrid's gaps of these glasses can miss those of real films by about 2 eV either way. Silica's is 9.9 eV against a measured 8.9 (Afanas'ev and Stesmans, 2000)."], "against_photoemission": "This very pair wasn't compared. In the check's HfO₂ on InGaAs₂, the insulator's conduction edge over the channel's valence edge is within 0.1 eV of one group's measured value, and the barrier for holes is 0.55 eV above what follows from that group's gap of the insulator. This design may miss by another amount.", "percent_of_stacks_with_a_gap": 100.0, "channel_gap_ev": 0.52, "values": {"electron_barrier_ev": 3.467, "hole_barrier_ev": 3.024, "insulator_gap_ev": 7.011, "density_g_cm3": 6.432, "optical_permittivity": 3.334}, "standard_errors_of_sampling": {"electron_barrier_ev": 0.147, "hole_barrier_ev": 0.115, "insulator_gap_ev": 0.139, "density_g_cm3": 0.106, "optical_permittivity": 0.061}, "standard_deviation_between_stacks_ev": 0.272, "with_the_glass_edges_from": {"r2scan": {"electron_barrier_ev": 2.628, "hole_barrier_ev": 1.693}, "hse06": {"electron_barrier_ev": 3.041, "hole_barrier_ev": 2.412}, "dielectric_dependent_pbe0_at_rest": {"electron_barrier_ev": 3.576, "hole_barrier_ev": 3.13}}, "partly_crystallised_but_counted_with_the_rest": {"stacks": "0 of 10", "cells_of_the_glass": "0 of 6"}, "definitions": "The barrier for holes is the channel's valence edge less the insulator's, and that for electrons is the insulator's conduction edge less the channel's. By our own rule, the glass's valence edge passes over one filled level for every 20 anions, which in oxides usually puts it 0.2 to 0.7 eV under the highest, and with nitrogen can put it further. Its conduction edge passes over up to as many empty levels that are spread over fewer than ten atoms.", "run_times": ["r²SCAN and HSE06 on the channel's crystal in our DFT code (8 atoms): 279 s on 16 vCPUs (AMD EPYC).", "melt, quench and vibrations of the glass with PET-MAD, 6 runs (112 atoms): 1,293 to 2,456 s each on 4 vCPUs (AMD EPYC, Intel Xeon).", "r²SCAN relaxation of the glass in our DFT code, 6 runs (112 atoms): 254 to 1,064 s each on 16 vCPUs (AMD EPYC, Intel Xeon).", "levels of the glass in our DFT code, once with HSE06 and twice with dielectric-dependent PBE0, 6 runs (112 atoms): 406 to 943 s each on 16 vCPUs (AMD EPYC, Intel Xeon).", "melt and quench of the insulator on the channel with PET-MAD, 10 runs (254 atoms): 772 to 2,108 s each on 16 vCPUs (AMD EPYC, Intel Xeon).", "r²SCAN relaxation of the stack in our DFT code, 10 runs (254 atoms): 382 to 795 s each on 16 vCPUs (Intel Xeon)."]}